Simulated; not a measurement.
{"material": "amorphous C₆₄Si₁₉B₁₇ at 2.982 g/cm³", "family": "covalent amorphous films", "design": {"base": "C", "second": "B", "second_percent": 17, "third": "Si", "third_percent": 19, "fourth": null, "fourth_percent": 0, "packing": 105}, "nominal_atomic_percent": {"B": 17.0, "C": 64.0, "Si": 19.0}, "method": "One cell of this glass, which learned potentials quenched from the melt and DFT then relaxed. One cell's values scatter about the glass's. Springs hindered gas molecules from forming while it was hot, and where there is Si they also hinder any O from bonding to C or H. The density is an input. So fast a quench leaves far more dangling bonds than a real film has, and the composition may really crystallise or unmix. VASP then calculated the cells in r²SCAN+rVV10 at one k-point, without spin. A cell counts as relaxed if no force is over 0.15 eV/Å. A learned potential proposes how the ions follow a strain or a field, and directions in which it slides are pinned. That can leave one cell's modulus a fifth too high. The moduli are Voigt's averages, an upper bound. Neighbours are counted within 0.4 Å of the sum of their covalent radii but not across four-membered rings, and their means are over the atoms other than hydrogen. The mean bond length averages each kind of bond's median, and leaves out bonds to hydrogen. The formation energy is from the elements' crystals and molecules, whose runs had their own cutoff and k-meshes, with no correction. The electrons' responses are plain r²SCAN's. The spectrum is of independent electrons on a finer mesh, with the empty bands raised by HSE06's shift. The index is at 633 nm, from ε∞ in a finite field, with that spectrum's dispersion. A defect's absorption can pull a cell's index below √ε∞.", "check_against_measurements": {"summary": "Against measurements on deposited films, at their measured densities, this method's mean error, and its root-mean-square error in a change, were: Young's modulus 15% high and 31% (9 cases, and 4 with no value); index 31% high and 76% (10 cases, and 7 with no value); dielectric constant κ 4% low and 23% (13 cases, and 1 with no value). Over amorphous materials of all sorts, they were 1% high and 2% for 50 bond lengths, and 1% high and 13% for 53 coordination numbers. The index did no better than predicting no change. No formation energy or thermal conductivity was compared.", "properties": {"Young's modulus": {"bar": "missed, with an error in a change of 31%, against a bar of 22% and 143% for predicting no change", "least_change_taken_as_resolved": "37%"}, "dielectric constant κ": {"bar": "missed, with an error in a change of 23%, against a bar of 15% and 40% for predicting no change", "least_change_taken_as_resolved": "27%"}, "mean bond length": {"bar": "missed, with an error in a change of 2.7% among films, against a bar of 2% and 22% for predicting no change", "least_change_taken_as_resolved": "4%"}, "mean coordination number": {"bar": "missed, with an error in a change of 13% (15% among films), against a bar of 10% and 69% for predicting no change", "least_change_taken_as_resolved": "17%"}}, "failed": {"refractive index": "an error in a change of 76%, against a bar of 3.5% and 18% for predicting no change"}}, "atoms_in_the_cell": {"B": 18, "C": 65, "Si": 19}, "density_g_per_cm3": 2.982, "youngs_modulus_gpa": 390.236, "mean_coordination": 3.824, "mean_bond_length_angstrom": 1.701, "formation_energy_ev_per_atom": 0.462, "pressure_gpa": 10.19, "bulk_modulus_gpa": 251.81, "shear_modulus_gpa": 157.136, "failures": [], "structure_from_the_learned_potential": {"cubic_cell_side_angstrom": 9.436, "positions_angstrom": {"B": [[8.319, 0.812, 7.895], [4.021, 1.077, 7.627], [1.336, 5.443, 8.599], [5.373, 8.262, 5.241], [1.284, 8.216, 6.789], [2.959, 1.182, 3.373], [7.644, 3.435, 0.989], [4.488, 8.8, 8.858], [9.062, 2.595, 7.537], [3.814, 4.003, 0.109], [7.165, 1.711, 2.517], [2.022, 7.274, 1.413], [4.436, 8.388, 3.117], [9.42, 4.099, 1.177], [1.88, 5.674, 6.305], [8.305, 6.755, 4.356], [0.903, 8.058, 4.979], [5.138, 1.054, 2.153]], "C": [[8.225, 1.283, 3.565], [3.089, 9.144, 2.916], [4.88, 3.047, 0.812], [5.941, 2.923, 4.33], [4.466, 5.838, 2.401], [0.574, 5.385, 0.521], [6.863, 6.265, 7.648], [5.425, 4.7, 2.805], [1.438, 4.561, 7.309], [7.072, 1.875, 8.081], [8.341, 9.115, 3.454], [4.428, 5.269, 6.15], [4.784, 6.233, 0.971], [4.32, 3.797, 6.562], [5.899, 7.128, 0.69], [7.21, 5.496, 8.969], [0.918, 8.407, 8.251], [3.811, 7.839, 7.799], [6.074, 9.363, 5.969], [6.62, 1.332, 0.049], [7.553, 4.175, 9.1], [2.608, 1.652, 7.367], [5.207, 1.02, 6.512], [5.913, 2.004, 7.257], [7.567, 1.879, 1.053], [1.814, 7.263, 3.91], [5.757, 9.094, 2.78], [6.801, 9.27, 9.362], [5.662, 6.844, 4.496], [0.863, 6.837, 6.212], [5.726, 5.465, 5.268], [1.971, 8.181, 2.679], [0.139, 1.61, 8.521], [4.386, 5.473, 9.341], [8.003, 9.054, 8.808], [3.158, 6.824, 4.522], [1.435, 5.85, 1.689], [8.091, 7.264, 7.371], [9.321, 2.392, 6.006], [0.831, 2.803, 1.562], [5.598, 3.357, 7.046], [8.239, 4.129, 2.266], [5.744, 4.379, 4.194], [6.792, 3.984, 6.935], [8.953, 6.516, 6.515], [2.83, 2.181, 4.493], [6.958, 8.476, 3.131], [5.374, 3.442, 2.067], [2.951, 1.005, 0.518], [0.834, 4.27, 4.163], [3.137, 5.564, 5.366], [5.753, 8.345, 0.178], [8.285, 5.539, 5.725], [4.214, 0.89, 9.161], [7.699, 3.333, 7.907], [8.867, 7.906, 8.57], [5.827, 2.383, 2.926], [6.93, 5.306, 6.326], [4.389, 6.889, 3.579], [6.912, 7.031, 3.623], [3.42, 0.863, 1.965], [8.789, 8.34, 4.701], [5.238, 1.613, 0.544], [7.136, 6.314, 0.778], [1.83, 9.134, 5.71]], "Si": [[2.871, 3.442, 7.768], [8.92, 6.943, 0.693], [2.614, 4.033, 4.183], [2.298, 7.258, 8.864], [7.642, 1.865, 5.185], [0.584, 5.951, 3.386], [4.461, 2.338, 5.338], [9.291, 1.391, 0.844], [2.579, 2.711, 1.132], [1.628, 0.67, 8.594], [9.357, 2.979, 3.169], [3.483, 8.26, 5.854], [4.88, 6.309, 7.733], [7.157, 5.561, 2.457], [1.642, 1.486, 5.808], [0.204, 8.787, 2.029], [2.934, 4.835, 2.083], [7.849, 8.938, 6.292], [0.16, 4.18, 5.821]]}}, "structure_relaxed_by_dft": {"cubic_cell_side_angstrom": 9.436, "positions_angstrom": {"B": [[8.343, 0.819, 7.93], [4.061, 1.071, 7.608], [1.316, 5.422, 8.534], [5.49, 8.443, 5.097], [1.289, 8.202, 6.767], [3.004, 1.204, 3.329], [7.597, 3.454, 1.009], [4.484, 8.819, 8.803], [9.033, 2.606, 7.553], [3.777, 4.007, 0.125], [7.189, 1.75, 2.517], [2.038, 7.266, 1.395], [4.424, 8.339, 3.07], [0.04, 4.155, 1.247], [1.886, 5.616, 6.264], [8.326, 6.743, 4.377], [0.946, 8.104, 4.911], [5.167, 1.026, 2.188]], "C": [[8.233, 1.262, 3.543], [3.106, 9.113, 2.869], [4.883, 3.056, 0.85], [5.981, 2.916, 4.378], [4.494, 5.821, 2.436], [0.545, 5.38, 0.459], [6.855, 6.268, 7.649], [5.381, 4.666, 2.868], [1.405, 4.5, 7.261], [7.086, 1.9, 8.093], [8.323, 9.102, 3.438], [4.416, 5.255, 6.134], [4.79, 6.227, 0.972], [4.301, 3.815, 6.605], [5.88, 7.147, 0.696], [7.184, 5.52, 8.969], [0.934, 8.392, 8.236], [3.823, 7.864, 7.722], [6.27, 0.181, 5.807], [6.614, 1.326, 0.06], [7.525, 4.212, 9.114], [2.631, 1.628, 7.355], [5.241, 1.073, 6.508], [5.897, 2.051, 7.328], [7.55, 1.916, 1.048], [1.816, 7.228, 3.917], [5.734, 9.067, 2.785], [6.812, 9.26, 9.367], [5.695, 6.852, 4.52], [0.887, 6.772, 6.279], [5.735, 5.475, 5.295], [1.947, 8.181, 2.666], [0.171, 1.646, 8.532], [4.349, 5.487, 9.35], [8.041, 9.07, 8.848], [3.188, 6.824, 4.547], [1.432, 5.844, 1.666], [8.081, 7.262, 7.379], [9.194, 2.327, 6.01], [0.82, 2.83, 1.596], [5.557, 3.402, 7.148], [8.222, 4.119, 2.273], [5.764, 4.376, 4.226], [6.761, 4.014, 7.006], [8.969, 6.486, 6.558], [2.844, 2.173, 4.484], [6.948, 8.467, 3.157], [5.356, 3.42, 2.105], [2.941, 1.011, 0.472], [0.813, 4.218, 4.171], [3.139, 5.532, 5.337], [5.73, 8.348, 0.131], [8.285, 5.53, 5.735], [4.222, 0.916, 9.142], [7.695, 3.35, 7.945], [8.872, 7.906, 8.555], [5.836, 2.349, 2.951], [6.917, 5.309, 6.347], [4.406, 6.874, 3.598], [6.933, 6.998, 3.64], [3.37, 0.848, 1.927], [8.817, 8.31, 4.696], [5.24, 1.586, 0.587], [7.125, 6.349, 0.79], [1.862, 9.117, 5.675]], "Si": [[2.847, 3.415, 7.788], [8.905, 6.943, 0.654], [2.591, 4.013, 4.151], [2.328, 7.224, 8.814], [7.504, 1.758, 5.128], [0.596, 5.918, 3.4], [4.441, 2.369, 5.37], [9.287, 1.429, 0.851], [2.575, 2.663, 1.214], [1.629, 0.666, 8.576], [9.321, 2.932, 3.196], [3.551, 8.292, 5.784], [4.864, 6.328, 7.719], [7.177, 5.585, 2.468], [1.63, 1.465, 5.807], [0.191, 8.773, 2.016], [2.928, 4.852, 2.025], [7.916, 8.895, 6.344], [0.122, 4.122, 5.83]]}}, "run_times": ["melt and quenches on learned NEPs in LAMMPS, and an anneal on PET-MAD-S 1.6, 6 runs (98 to 102 atoms): 2,863 to 3,834 s each on 4 vCPUs (Intel Xeon).", "r²SCAN+rVV10 relaxation in VASP, 6 runs (98 to 102 atoms): 306 to 780 s each on 16 vCPUs (AMD EPYC, Intel Xeon).", "r²SCAN response to a field in VASP, with no result, 2 runs: 50 to 2,798 s each on 16 vCPUs (AMD EPYC).", "r²SCAN+rVV10 elastic constants in VASP, 5 runs (98 to 102 atoms): 463 to 886 s each on 16 vCPUs (AMD EPYC, Intel Xeon).", "HSE06 levels in VASP, 4 runs (98 to 102 atoms): 52 to 75 s each on 16 vCPUs (AMD EPYC, Intel Xeon).", "r²SCAN optical spectrum in VASP, 4 runs (98 to 102 atoms): 160 to 261 s each on 16 vCPUs (AMD EPYC, Intel Xeon).", "r²SCAN response to a field in VASP, 2 runs (98 to 102 atoms): 540 to 1,713 s each on 16 vCPUs (AMD EPYC, Intel Xeon).", "r²SCAN+rVV10 force constants in VASP, 2 runs (98 to 102 atoms): 453 to 689 s each on 16 vCPUs (Intel Xeon).", "r²SCAN+rVV10 elastic constants in VASP, with no result: 178 s on 16 vCPUs (Intel Xeon)."]}